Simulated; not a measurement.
{"formula": "K14Fe4O13", "space_group": "P2_1/c", "property": "magnetic ground state among collinear orders", "method": {"name": "r²SCAN+U (U = 2.5 eV on Fe)", "program": "dft", "known_error": "On oxides and halides with a U in our tests, it told rightly whether a magnet has a net moment or is an antiferromagnet in 158 of 184, missed measured ordered moments by 0.3 μB on average, and gave an order to 10 of 11 that really have none. Its competing phases and elements may have used any of our builds. Put on one zero, their energies agreed within 0.13 meV per atom in nine of ten, but about one magnetic run in fifty ended in another state."}, "notes": ["The moments are spins alone, and a site's is that within a sphere whose radius is about 0.4 of its atom's shortest bond.", "A label such as Fe1 counts that element's sites, in the structure's order.", "In our tests on oxides, the gap in r²SCAN with a U missed measured ones by 0.5 eV on average, and was about as often too wide as too narrow."], "caution": "Some of these results are doubtful; see the notes after them.", "structure": {"cell": {"a": 6.672, "b": 29.549, "c": 6.683, "beta": 119.08}, "sites": [["K", "4e", 0.2183, 0.114, 0.4572], ["K", "4e", 0.2218, 0.7192, 0.945], ["K", "4e", 0.2241, 0.229, 0.4425], ["K", "4e", 0.229, 0.001, 0.4582], ["K", "4e", 0.2388, 0.6117, 0.9556], ["K", "4e", 0.3534, 0.0504, 0.0034], ["K", "4e", 0.3696, 0.6513, 0.5018], ["Fe", "4e", 0.1492, 0.1636, 0.0016], ["Fe", "4e", 0.1552, 0.5544, 0.4994], ["O", "2a", 0, 0, 0], ["O", "4e", 0.0271, 0.1037, 0.9982], ["O", "4e", 0.0611, 0.7063, 0.4985], ["O", "4e", 0.1708, 0.1718, 0.7326], ["O", "4e", 0.1748, 0.5566, 0.2301], ["O", "4e", 0.4324, 0.1696, 0.2718], ["O", "4e", 0.4408, 0.5567, 0.7659]], "relaxed_in": "r²SCAN+U (U = 2.5 eV on Fe)", "starting_structure": "a measured one from the Crystallography Open Database"}, "values": {"magnetic_order": "antiferromagnetic", "kind_of_order_is_decided_in_this_method": true, "net_moment_μB_per_formula_unit": 0.0, "site_moments_μB": {"Fe1": [3.69, -3.69], "Fe2": [3.66, -3.66], "O2": [0.03, -0.03], "O3": [0.19, -0.19], "O4": [0.18, -0.18], "O5": [0.2, -0.2], "O6": [0.18, -0.18], "O7": [0.19, -0.19]}, "list_of_orders": [{"order": "the ground state's order (spins opposed in all of the Fe1–Fe2 pairs at 3.85 Å, all of the Fe2–Fe2 pairs at 3.87 Å, all at 5.62 Å and half of the Fe1–Fe1 pairs at 6.10 Å)", "energy_meV_per_magnetic_atom": -109}, {"order": "spins opposed in all of the Fe1–Fe2 pairs at 3.85 Å, all of the Fe2–Fe2 pairs at 3.87 Å, none at 5.62 Å and none of the Fe1–Fe1 pairs at 6.10 Å", "energy_meV_per_magnetic_atom": -108}, {"order": "spins opposed in all of the Fe1–Fe2 pairs at 3.85 Å, all of the Fe2–Fe2 pairs at 3.87 Å, none at 5.62 Å and half of the Fe1–Fe1 pairs at 6.10 Å", "energy_meV_per_magnetic_atom": -108}, {"order": "parallel spins", "energy_meV_per_magnetic_atom": 0}]}, "ground_state": {"method": "r²SCAN+U", "program": "dft", "energy_above_hull_meV_per_atom": 0}, "notes_on_the_results": {"notes": ["By their coarse meshes of k-points, the list's energies can be several meV off.", "Spins are opposed in all of the Fe1–Fe2 pairs at 3.81 Å and in all of the Fe2–Fe2 pairs at 3.83 Å. The pairs that O bridges at over 140° are Fe–O–Fe at 3.82 Å (164 to 180°), all opposed.", "This is the lowest state found from 47 collinear starts. The list's distances and energies, per Fe, are from rougher runs with fewer k-points, on the structure relaxed from parallel spins. With the two compared states relaxed and with the full k-points, this state lies 113 meV per Fe below parallel spins. The list leaves out further states, from −108 up."]}}